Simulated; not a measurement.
{"formula": "Y5Zn2Te2", "space_group": "Cmce", "property": "electric field gradients and quadrupole couplings", "method": {"name": "r²SCAN+rVV10", "program": "dft", "known_error": "In our tests on 74 crystals, none a known magnet or with a U, 83 quadrupole couplings lay typically 10% from the measured ones, but small ones can be far off, and in four salts with nearly degenerate d orbitals Fe's Mössbauer splittings were mostly 1.6 to 3 times too large."}, "notes": ["The gradients are for atoms at rest. Vzz is the tensor's principal value of largest size. A coupling is the size of eQVzz/h, for the isotope's tabulated quadrupole moment Q (Stone, IAEA, INDC(NDS)-0833, 2021). A site's number counts its element's sites in the structure's order.", "Spin–orbit coupling is left out, which can move the gradients at and beside Te. In our tests it moved some heavy elements' by next to nothing, and Bi's in Bi₂Se₃ by over half.", "The gradients are those of the magnetic state, whose order, uneven filling of the orbitals or slight distortion can give a site a gradient or an asymmetry that the structure's symmetry forbids. Where it makes a site's atoms differ, the largest is given. An NQR line leaves out the hyperfine field of that order, which would split it."], "caution": "Some of these results are doubtful; see the notes after them.", "structure": {"cell": {"a": 15.362, "b": 7.895, "c": 7.841}, "sites": [["Y", "4a", 0, 0, 0], ["Y", "16g", 0.1266, 0.1672, 0.3345], ["Zn", "8f", 0, 0.1254, 0.6235], ["Te", "8d", 0.2054, 0, 0]], "relaxed_in": "r²SCAN+rVV10", "starting_structure": "a calculated one from the Alexandria database"}, "values": {"sites": {"Y1": {"Vzz_1e21_V_per_m2": 11.6, "asymmetry": 0.14}, "Y2": {"Vzz_1e21_V_per_m2": -1.65, "asymmetry": 0.4}, "Zn": {"Vzz_1e21_V_per_m2": 2.56, "asymmetry": 0.46, "Vzz_axis": "towards a neighbouring Zn", "isotope": "67Zn", "quadrupole_coupling_size_MHz": 7.55, "highest_NQR_line_MHz": 2.18}, "Te": {"Vzz_1e21_V_per_m2": -3.52, "asymmetry": 0.61}}}, "ground_state": {"method": "r²SCAN+rVV10", "program": "dft", "energy_above_hull_meV_per_atom": 6, "magnetic_order": "ferromagnetic", "kind_of_order_is_decided_in_this_method": false}, "notes_on_the_results": {"notes": ["At Y1, Y2 and Te, a coarser mesh of k-points may change the gradient by up to a quarter, or by 0.04 × 10²¹ V/m² where it is small.", "The remaining notes are on the crystal's structure and ground state.", "The crystal lies 6 meV per atom above another structure of this formula, one built by analogy with a form of Y₅Fe₂Te₂, in space group Cmcm.", "The magnetic order is undecided, since the lowest states are too close to rank with confidence. DFT often gives a metal weak moments that the real one lacks, so this one's may not be real."]}, "run_times": {"this_property": ["r²SCAN+rVV10 single point with electric field gradients, 2 runs (18 atoms, spin-polarised): 66 s (200 k-points) and 2.3 min (448 k-points) on 16 vCPUs (AMD EPYC)."]}}